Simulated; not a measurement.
{"series": "Reductive elimination of H–X from MoHX4, in the gas", "what_changes": "the ligand X", "about": "These values are gathered from the members' own records, and the series may have further members that aren't given here. A pair of members is compared in the methods that have both. The methods disagree on it if two put it in opposite orders, each by more than any stated margin, and it's otherwise too close to tell if one is within that margin. Signs are counted likewise. A percentage is null where the mean size is within the margin. Agreement between methods doesn't show that they're right.", "quantities": [{"quantity": "the reaction's enthalpy at 298 K, in kJ/mol", "methods_and_checks": ["Single points, in Gaussian bases, on PBE0-D3(BJ) structures, with shared vibrational and spin–orbit terms. CCSD(T) is in a triple-zeta basis, with MP2's correction to quadruple zeta. A member may never have been made. The check that follows covers only the members that are marked as within it. On 16 measured enthalpies of reductive elimination (of H2, CH4, SiH4 or a halogen, mostly from groups 13 and 14), ωB97M-V is off by a mean of 11 kJ/mol (3.7%), and passes the marks that were set beforehand."], "members": [{"member": "MoHF4 (X = F)", "ωB97M-V": 50.6, "PBE0-D3(BJ)": 50.2, "r²SCAN-D4": 95.8, "ωB97M(2)": 58.6, "CCSD(T)": 44.5}, {"member": "MoHCl4 (X = Cl)", "note": "ωB97M-V's barrier is 28 kJ/mol below CCSD(T)'s 116 (both electronic), so the main value is unsure. Its own record has more doubts.", "ωB97M-V": 16.1, "PBE0-D3(BJ)": 35.5, "r²SCAN-D4": 66.5, "ωB97M(2)": 36.6, "CCSD(T)": 30.8}, {"member": "MoHBr4 (X = Br)", "note": "ωB97M-V's barrier is 32 kJ/mol below CCSD(T)'s 124 (both electronic), so the main value is unsure. Its own record has more doubts.", "ωB97M-V": 32.5, "PBE0-D3(BJ)": 57.6, "r²SCAN-D4": 84.5, "ωB97M(2)": 64.7, "CCSD(T)": 56.1}], "agreement": {"margin": 4.0, "all methods": {"on_each_member's_sign": {"agree": 3, "disagree": 0}, "on_each_pair's_order": {"agree": 2, "disagree": 1}}, "PBE0-D3(BJ) against ωB97M-V": {"on_each_member's_sign": {"agree": 3, "disagree": 0}, "on_each_pair's_order": {"agree": 2, "disagree": 1}, "mean_difference": 14.7, "mean_absolute_difference_as_percent_of_the_mean_size": 45.3, "mean_absolute_difference_in_changes_between_members_as_percent_of_their_mean_size": 73.9}, "r²SCAN-D4 against ωB97M-V": {"on_each_member's_sign": {"agree": 3, "disagree": 0}, "on_each_pair's_order": {"agree": 3, "disagree": 0}, "mean_difference": 49.2, "mean_absolute_difference_as_percent_of_the_mean_size": 148.8, "mean_absolute_difference_in_changes_between_members_as_percent_of_their_mean_size": 19.7}, "ωB97M(2) against ωB97M-V": {"on_each_member's_sign": {"agree": 3, "disagree": 0}, "on_each_pair's_order": {"agree": 2, "disagree": 1}, "mean_difference": 20.2, "mean_absolute_difference_as_percent_of_the_mean_size": 61.2, "mean_absolute_difference_in_changes_between_members_as_percent_of_their_mean_size": 70.1}, "CCSD(T) against ωB97M-V": {"on_each_member's_sign": {"agree": 3, "disagree": 0}, "on_each_pair's_order": {"agree": 2, "disagree": 1}, "mean_difference": 10.7, "mean_absolute_difference_as_percent_of_the_mean_size": 44.8, "mean_absolute_difference_in_changes_between_members_as_percent_of_their_mean_size": 86.1}}}, {"quantity": "the saddle point's enthalpy over the separate reactants at 298 K, in kJ/mol", "methods_and_checks": ["Single points, in Gaussian bases, on PBE0-D3(BJ) structures, with shared vibrational and spin–orbit terms. CCSD(T) is in a triple-zeta basis, with MP2's correction to quadruple zeta. A member may never have been made. The check that follows covers only the members that are marked as within it. A check on 9 measured activation energies (of β-hydride elimination from alkyls of B, Al and Ga, and of the decay of SiH4, Si2H6 and GeH4) missed its marks, as only 5 gave a saddle in PBE0. With ωB97M-V added for such saddles, 9 of the same cases give one, and ωB97M-V is off by a mean of 10 kJ/mol (6.3%), and most on Si2H6, whose saddle lies under its products. Its changes between like molecules are 83% off, and too few are clear for a verdict."], "members": [{"member": "MoHF4 (X = F)", "note": "The saddle is a doublet, and leads to products of that spin or to their complex. Reaching the quartet product needs a change of spin, and a saddle in that spin may lie lower.", "ωB97M-V": 148.4, "PBE0-D3(BJ)": 152.5, "r²SCAN-D4": 161.0, "ωB97M(2)": 152.3, "CCSD(T)": 148.6}, {"member": "MoHCl4 (X = Cl)", "note": "The saddle is a doublet, and leads to products of that spin or to their complex. Reaching the quartet product needs a change of spin, and a saddle in that spin may lie lower. ωB97M-V's barrier is 28 kJ/mol below CCSD(T)'s 116 (both electronic), so the main value is unsure. In ωB97M-V, the saddle is a mixture of spins (⟨S²⟩ is 1.15, against 0.75 for a pure doublet), and its energy isn't corrected for that. The DFT code warned of the saddle in CCSD(T) (excited root, other roots), so that method's value is less sure.", "ωB97M-V": 82.2, "PBE0-D3(BJ)": 100.5, "r²SCAN-D4": 117.8, "ωB97M(2)": 100.8, "CCSD(T)": 110.3}, {"member": "MoHBr4 (X = Br)", "note": "The saddle is a doublet, and leads to products of that spin or to their complex. Reaching the quartet product needs a change of spin, and a saddle in that spin may lie lower. ωB97M-V's barrier is 32 kJ/mol below CCSD(T)'s 124 (both electronic), so the main value is unsure. In ωB97M-V, the saddle is a mixture of spins (⟨S²⟩ is 0.94, against 0.75 for a pure doublet), and its energy isn't corrected for that. The DFT code warned of the saddle in CCSD(T) (other roots), so that method's value is less sure.", "ωB97M-V": 84.1, "PBE0-D3(BJ)": 106.0, "r²SCAN-D4": 128.9, "ωB97M(2)": 109.4, "CCSD(T)": 115.9}], "agreement": {"margin": 4.0, "all methods": {"on_each_member's_sign": {"agree": 3, "disagree": 0}, "on_each_pair's_order": {"agree": 2, "disagree": 0, "too_close_to_tell": 1}}, "PBE0-D3(BJ) against ωB97M-V": {"on_each_member's_sign": {"agree": 3, "disagree": 0}, "on_each_pair's_order": {"agree": 2, "disagree": 0, "too_close_to_tell": 1}, "mean_difference": 14.8, "mean_absolute_difference_as_percent_of_the_mean_size": 14.1, "mean_absolute_difference_in_changes_between_members_as_percent_of_their_mean_size": 26.9}, "r²SCAN-D4 against ωB97M-V": {"on_each_member's_sign": {"agree": 3, "disagree": 0}, "on_each_pair's_order": {"agree": 2, "disagree": 0, "too_close_to_tell": 1}, "mean_difference": 31.0, "mean_absolute_difference_as_percent_of_the_mean_size": 29.6, "mean_absolute_difference_in_changes_between_members_as_percent_of_their_mean_size": 48.6}, "ωB97M(2) against ωB97M-V": {"on_each_member's_sign": {"agree": 3, "disagree": 0}, "on_each_pair's_order": {"agree": 2, "disagree": 0, "too_close_to_tell": 1}, "mean_difference": 15.9, "mean_absolute_difference_as_percent_of_the_mean_size": 15.2, "mean_absolute_difference_in_changes_between_members_as_percent_of_their_mean_size": 32.3}, "CCSD(T) against ωB97M-V": {"on_each_member's_sign": {"agree": 3, "disagree": 0}, "on_each_pair's_order": {"agree": 2, "disagree": 0, "too_close_to_tell": 1}, "mean_difference": 20.0, "mean_absolute_difference_as_percent_of_the_mean_size": 19.1, "mean_absolute_difference_in_changes_between_members_as_percent_of_their_mean_size": 47.7}}}]}